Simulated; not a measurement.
{"formula": "MgBe2Se3", "space_group": "Cc", "property": "surface energy and band edges", "of": {"face": "(0 1 0)", "termination": "MgBeSe, with Se at 0.20 Å beneath it as cut"}, "method": {"name": "r²SCAN on a slab, with HSE06 for the band edges that are marked so", "program": "dft", "known_error": "In our tests on ten faces, ionisation energies were on average 0.4 eV off in HSE06 and 0.8 in r²SCAN, and up to 1.1 and 1.7 too low (MgO), and seven faces' affinities 0.3 and 0.4 eV off on average, and up to 0.9 and 1.2; the surface energy is untested."}, "notes": ["The cut breaks 4.8 Be–Se (2.27 Å) and 4.8 Mg–Se (2.55 Å) bonds per nm², for the two new faces together.", "The slab is bare and stoichiometric. A learned potential (PET-OMat) chose its cut and starting positions, from which r²SCAN relaxed it, with its middle held. A reconstruction may have been missed.", "The remaining notes are on the crystal's structure and ground state.", "The gap in r²SCAN is typically 20 to 30% too narrow, by our tests."], "structure": {"cell": {"a": 6.624, "b": 11.589, "c": 6.565, "beta": 108.44}, "sites": [["Mg", "4a", 0, 0.0877, 0], ["Be", "4a", 0.0024, 0.4167, 0.9946], ["Be", "4a", 0.4961, 0.2431, 0.9937], ["Se", "4a", 0.3549, 0.3986, 0.0964], ["Se", "4a", 0.3594, 0.2315, 0.6274], ["Se", "4a", 0.4054, 0.0803, 0.1305]], "relaxed_in": "r²SCAN", "starting_structure": "a calculated one from the Alexandria database", "slab": {"atoms": 36, "thickness_A": 17.4, "surface_cell": {"a": 6.57, "b": 6.62, "gamma": 108.4}}}, "values": {"surface_energy_J_per_m2": 0.52, "ionisation_energy_eV": 6.03, "electron_affinity_eV": 2.85, "ionisation_energy_hse06_eV": 6.32, "electron_affinity_hse06_eV": 2.76, "gap_at_face_eV": 3.18, "tensile_surface_stress_averaged_over_directions_N_per_m": 0.2, "outer_atoms_move_out_from_slab_middle_A": {"Mg": -0.35, "Be": -0.49, "Se": 0.07}}, "ground_state": {"method": "r²SCAN", "program": "dft", "energy_above_hull_meV_per_atom": 51, "magnetic_order": "none"}, "run_times": {"this_property": ["The learned potential PET-OMat, first guess at the structure, which DFT may not use (12 atoms): 9 s on 4 vCPUs (AMD EPYC).", "The learned potential PET-OMat, screening and relaxations of candidate slabs, 4 runs (at most 128 atoms): from 45 s (1 face) to 5.2 min (14 faces) on 16 vCPUs (AMD EPYC), summing to 9.1 min.", "r²SCAN relaxation in a fixed cell, 4 runs (cell with vacuum, 4 steps): from 15 s (24 atoms, 9 k-points) to 75 s (108 atoms, 3 k-points) on 16 vCPUs (AMD EPYC), summing to 2.6 min.", "r²SCAN single point, 7 runs: from 12 s (24 atoms, 4 k-points, cell with vacuum) to 34 s (24 atoms, 16 k-points, cell with vacuum) on 4 vCPUs (AMD EPYC), summing to 2.5 min.", "r²SCAN single point, 12 runs: from 18 s (72 atoms, 2 k-points, cell with vacuum) to 9.7 min (144 atoms, 27 k-points, cell with vacuum) on 16 vCPUs (AMD EPYC), summing to 25 min.", "r²SCAN single point with band energies, 2 runs (cell with vacuum): 31 s (36 atoms, 16 k-points, bands at 20 k-points) and 3.3 min (108 atoms, 6 k-points, bands at 11 k-points) on 16 vCPUs (AMD EPYC).", "r²SCAN single point with band energies, 2 runs (12 atoms, bands at 1 k-point): 8 s (3×3×3 k-mesh) and 10 s (30 k-points) on 4 vCPUs (AMD EPYC).", "HSE06 single point with band energies (12 atoms, 3×3×3 k-mesh, bands at 2 k-points): 14 s on 16 vCPUs (AMD EPYC 9R45).", "HSE06 single point, 2 runs (cell with vacuum): 23 s (24 atoms, 4 k-points) and 1.9 min (72 atoms, 2 k-points) on 16 vCPUs (AMD EPYC).", "Together these used 12 vCPU-hours.", "These runs were for 5 cuts of its faces together."]}}